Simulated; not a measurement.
{"material": "amorphous Ho₀.₈Sn₀.₂O₁.₆ on 4H-SiC", "family": "amorphous insulators on GaN and silicon carbide", "design": {"channel": "4H-SiC", "host": "Ho", "guest": "Sn", "share": 0.2, "nitrogen": 0}, "what": "one periodic stack of partly crystallised Ho₀.₈Sn₀.₂O₁.₆ and 4H-SiC(0001), with two interfaces", "formula": "Ho28Sn7C120H24O68Si120", "method": "Quenched from the melt with the learned potential PET-MAD, and partly relaxed in r²SCAN (our DFT code) with the channel's inner planes held. The barriers use this stack's line-up, HSE06 edges for the channel, and dielectric-dependent PBE0 edges for the vibrating glass. The channel is two mirrored halves, whose backs are capped with hydrogen and face each other across a gap.", "check_against_measurements": {"summary": "Barriers for holes were compared with 18 photoemission values from three groups, mostly of simple oxides on GaN. A change of insulator within one group's values was 0.63 eV off, against 1.03 eV for predicting no change, but among the metal oxides alone it was hardly better than predicting no change. Barriers for electrons failed the same check (1.6 eV off, no better than no change), and oxynitrides, the interface's own dipole and the other properties are unchecked.", "properties": {"barrier for holes": {"bar": "missed, with an error in a change of 0.63 eV, where 0.5 was allowed and predicting no change gives 1.03", "least_change_taken_as_resolved": "0.65 eV"}}, "failed": {"barrier for electrons": "an error in a change of 1.63 eV, against a bar of 0.50 and 1.60 for predicting no change"}}, "known_limit": "Against 12 measured cases on GaN and SiC, ten of this method's conduction edges were within about 0.8 eV, as often high as low. MgO's was about 3 eV too low, and that of an oxide of Al and Ti 1.5 eV too high. So a change in the barrier for electrons between insulators was no better than predicting none. Where our DFT code holds a lanthanide's 4f shell in the core, it uses pslibrary's PAW files with an added f projector. That projector was set by agreement with VASP, so a repeat in VASP isn't wholly independent.", "caveats": ["The learned potential treated Ho as Y. DFT has Ho with its 4f shell in the core, so the edges leave out any 4f levels.", "By our own rule, a cell is partly crystallised if its cations' strongest Bragg peak is over half a perfect crystal's. Glassy ones have 0.15 to 0.4 of it, and some lie between.", "The hybrid's gaps of these glasses can miss those of real films by about 2 eV either way. Silica's is 9.9 eV against a measured 8.9 (Afanas'ev and Stesmans, 2000), and MgO's barriers on GaN are 2.3 eV for holes and 0.1 for electrons, against a measured 1.2 and 2.8 (Supardan and colleagues, 2019)."], "quench_ps": 13.8, "partly_crystallised": true, "strongest_bragg_peak_of_the_cations": 0.561, "barriers_ev": {"electrons": -0.125, "holes": 1.764}, "r2scan_gap_at_one_k_point_ev": 1.338, "largest_force_left_ev_angstrom": 0.302, "structure_from_learned_potential": {"lattice_angstrom": [[9.228, 5.328, 0.0], [-9.228, 5.328, 0.0], [0.0, 0.0, 44.936]], "sites_fractional": [["Si", 0.0023, 0.5058, 0.6117], ["Si", 0.1667, 0.8362, 0.6102], ["Si", 0.9995, 0.0022, 0.6094], ["Si", 0.1681, 0.3318, 0.6117], ["Si", 0.3299, 0.6662, 0.6103], ["Si", 0.3386, 0.1686, 0.6094], ["Si", 0.5013, 0.5017, 0.6107], ["Si", 0.6655, 0.8328, 0.6101], ["Si", 0.4987, 0.9992, 0.6036], ["Si", 0.666, 0.3391, 0.6119], ["Si", 0.8367, 0.6736, 0.6092], ["Si", 0.8323, 0.1646, 0.6119], ["C", 0.1661, 0.6689, 0.5959], ["C", 0.3335, 0.0001, 0.5948], ["C", 0.1693, 0.1676, 0.596], ["C", 0.3334, 0.5, 0.5969], ["C", 0.4992, 0.8325, 0.5955], ["C", 0.5027, 0.3368, 0.5958], ["C", 0.6668, 0.6678, 0.5957], ["C", 0.8313, 0.0006, 0.5959], ["C", 0.6671, 0.1704, 0.5976], ["C", 0.8336, 0.5021, 0.597], ["C", 0.0016, 0.8369, 0.5953], ["C", 0.9997, 0.3342, 0.5978], ["Si", 0.1659, 0.6664, 0.5542], ["Si", 0.3327, 0.9996, 0.5529], ["Si", 0.1671, 0.1673, 0.5541], ["Si", 0.3329, 0.4993, 0.5545], ["Si", 0.4997, 0.8326, 0.5532], ["Si", 0.5008, 0.3346, 0.554], ["Si", 0.6667, 0.6667, 0.5539], ["Si", 0.8333, 0.0003, 0.5541], ["Si", 0.6674, 0.1682, 0.5539], ["Si", 0.8332, 0.5003, 0.5545], ["Si", 0.0, 0.8337, 0.5537], ["Si", 0.0003, 0.3335, 0.555], ["C", 0.1667, 0.5, 0.5399], ["C", 0.3333, 0.8333, 0.5399], ["C", 0.1667, 1.0, 0.5399], ["C", 0.3333, 0.3333, 0.5399], ["C", 0.5, 0.6667, 0.5399], ["C", 0.5, 0.1667, 0.5399], ["C", 0.6667, 0.5, 0.5399], ["C", 0.8333, 0.8333, 0.5399], ["C", 0.6667, 1.0, 0.5399], ["C", 0.8333, 0.3333, 0.5399], ["C", 0.0, 0.6667, 0.5399], ["C", 0.0, 0.1667, 0.5399], ["Si", 0.1667, 0.5, 0.4978], ["Si", 0.3333, 0.8333, 0.4978], ["Si", 0.1667, 1.0, 0.4978], ["Si", 0.3333, 0.3333, 0.4978], ["Si", 0.5, 0.6667, 0.4978], ["Si", 0.5, 0.1667, 0.4978], ["Si", 0.6667, 0.5, 0.4978], ["Si", 0.8333, 0.8333, 0.4978], ["Si", 0.6667, 1.0, 0.4978], ["Si", 0.8333, 0.3333, 0.4978], ["Si", 0.0, 0.6667, 0.4978], ["Si", 0.0, 0.1667, 0.4978], ["C", 0.1667, 0.6667, 0.4837], ["C", 0.3333, 0.0, 0.4837], ["C", 0.1667, 0.1667, 0.4837], ["C", 0.3333, 0.5, 0.4837], ["C", 0.5, 0.8333, 0.4837], ["C", 0.5, 0.3333, 0.4837], ["C", 0.6667, 0.6667, 0.4837], ["C", 0.8333, 0.0, 0.4837], ["C", 0.6667, 0.1667, 0.4837], ["C", 0.8333, 0.5, 0.4837], ["C", 0.0, 0.8333, 0.4837], ["C", 0.0, 0.3333, 0.4837], ["Si", 0.1667, 0.6667, 0.4417], ["Si", 0.3333, 0.0, 0.4417], ["Si", 0.1667, 0.1667, 0.4417], ["Si", 0.3333, 0.5, 0.4417], ["Si", 0.5, 0.8333, 0.4417], ["Si", 0.5, 0.3333, 0.4417], ["Si", 0.6667, 0.6667, 0.4417], ["Si", 0.8333, 0.0, 0.4417], ["Si", 0.6667, 0.1667, 0.4417], ["Si", 0.8333, 0.5, 0.4417], ["Si", 0.0, 0.8333, 0.4417], ["Si", 0.0, 0.3333, 0.4417], ["C", 1.0, 0.5, 0.4279], ["C", 0.1667, 0.8333, 0.4279], ["C", 0.0, 0.0, 0.4279], ["C", 0.1667, 0.3333, 0.4279], ["C", 0.3333, 0.6667, 0.4279], ["C", 0.3333, 0.1667, 0.4279], ["C", 0.5, 0.5, 0.4279], ["C", 0.6667, 0.8333, 0.4279], ["C", 0.5, 1.0, 0.4279], ["C", 0.6667, 0.3333, 0.4279], ["C", 0.8333, 0.6667, 0.4279], ["C", 0.8333, 0.1667, 0.4279], ["Si", 1.0, 0.5, 0.3857], ["Si", 0.1667, 0.8333, 0.3857], ["Si", 0.0, 0.0, 0.3857], ["Si", 0.1667, 0.3333, 0.3857], ["Si", 0.3333, 0.6667, 0.3857], ["Si", 0.3333, 0.1667, 0.3857], ["Si", 0.5, 0.5, 0.3857], ["Si", 0.6667, 0.8333, 0.3857], ["Si", 0.5, 1.0, 0.3857], ["Si", 0.6667, 0.3333, 0.3857], ["Si", 0.8333, 0.6667, 0.3857], ["Si", 0.8333, 0.1667, 0.3857], ["C", 0.1667, 0.6667, 0.3717], ["C", 0.3333, 0.0, 0.3717], ["C", 0.1667, 0.1667, 0.3717], ["C", 0.3333, 0.5, 0.3717], ["C", 0.5, 0.8333, 0.3717], ["C", 0.5, 0.3333, 0.3717], ["C", 0.6667, 0.6667, 0.3717], ["C", 0.8333, 0.0, 0.3717], ["C", 0.6667, 0.1667, 0.3717], ["C", 0.8333, 0.5, 0.3717], ["C", 0.0, 0.8333, 0.3717], ["C", 0.0, 0.3333, 0.3717], ["H", 0.1667, 0.6667, 0.3479], ["H", 0.3333, 0.0, 0.3479], ["H", 0.1667, 0.1667, 0.3479], ["H", 0.3333, 0.5, 0.3479], ["H", 0.5, 0.8333, 0.3479], ["H", 0.5, 0.3333, 0.3479], ["H", 0.6667, 0.6667, 0.3479], ["H", 0.8333, 0.0, 0.3479], ["H", 0.6667, 0.1667, 0.3479], ["H", 0.8333, 0.5, 0.3479], ["H", 0.0, 0.8333, 0.3479], ["H", 0.0, 0.3333, 0.3479], ["Si", 0.9999, 0.4984, 0.9977], ["Si", 0.1643, 0.8374, 0.9992], ["Si", 0.9968, 0.0003, 0.0035], ["Si", 0.1726, 0.3399, 0.0002], ["Si", 0.3345, 0.6743, 0.9993], ["Si", 0.3298, 0.1655, 0.9976], ["Si", 0.5022, 0.5024, 0.9995], ["Si", 0.667, 0.8328, 0.9993], ["Si", 0.5042, 0.0044, 0.9995], ["Si", 0.6677, 0.3362, 0.9984], ["Si", 0.8345, 0.668, 0.9994], ["Si", 0.8365, 0.1679, 0.0001], ["C", 0.1644, 0.6687, 0.0125], ["C", 0.3342, 0.0019, 0.013], ["C", 0.1675, 0.1694, 0.0137], ["C", 0.3369, 0.5064, 0.0136], ["C", 0.5023, 0.8367, 0.0136], ["C", 0.4981, 0.3322, 0.0124], ["C", 0.6676, 0.6677, 0.0139], ["C", 0.8303, 0.0003, 0.0147], ["C", 0.6704, 0.1707, 0.0132], ["C", 0.8349, 0.5004, 0.013], ["C", 0.9999, 0.8345, 0.0147], ["C", 0.0025, 0.3346, 0.0135], ["Si", 0.1659, 0.6669, 0.0553], ["Si", 0.3335, 0.0005, 0.0554], ["Si", 0.1676, 0.1676, 0.056], ["Si", 0.3342, 0.5015, 0.0558], ["Si", 0.5003, 0.8337, 0.0557], ["Si", 0.4996, 0.3328, 0.0552], ["Si", 0.6666, 0.6667, 0.0558], ["Si", 0.8321, 0.9999, 0.0565], ["Si", 0.6675, 0.1677, 0.0556], ["Si", 0.8337, 0.4999, 0.0553], ["Si", 0.0, 0.8328, 0.0564], ["Si", 0.0003, 0.3337, 0.0558], ["C", 0.1667, 0.5, 0.0699], ["C", 0.3333, 0.8333, 0.0699], ["C", 0.1667, 1.0, 0.0699], ["C", 0.3333, 0.3333, 0.0699], ["C", 0.5, 0.6667, 0.0699], ["C", 0.5, 0.1667, 0.0699], ["C", 0.6667, 0.5, 0.0699], ["C", 0.8333, 0.8333, 0.0699], ["C", 0.6667, 1.0, 0.0699], ["C", 0.8333, 0.3333, 0.0699], ["C", 0.0, 0.6667, 0.0699], ["C", 0.0, 0.1667, 0.0699], ["Si", 0.1667, 0.5, 0.1121], ["Si", 0.3333, 0.8333, 0.1121], ["Si", 0.1667, 1.0, 0.1121], ["Si", 0.3333, 0.3333, 0.1121], ["Si", 0.5, 0.6667, 0.1121], ["Si", 0.5, 0.1667, 0.1121], ["Si", 0.6667, 0.5, 0.1121], ["Si", 0.8333, 0.8333, 0.1121], ["Si", 0.6667, 1.0, 0.1121], ["Si", 0.8333, 0.3333, 0.1121], ["Si", 0.0, 0.6667, 0.1121], ["Si", 0.0, 0.1667, 0.1121], ["C", 0.1667, 0.6667, 0.1261], ["C", 0.3333, 0.0, 0.1261], ["C", 0.1667, 0.1667, 0.1261], ["C", 0.3333, 0.5, 0.1261], ["C", 0.5, 0.8333, 0.1261], ["C", 0.5, 0.3333, 0.1261], ["C", 0.6667, 0.6667, 0.1261], ["C", 0.8333, 0.0, 0.1261], ["C", 0.6667, 0.1667, 0.1261], ["C", 0.8333, 0.5, 0.1261], ["C", 0.0, 0.8333, 0.1261], ["C", 0.0, 0.3333, 0.1261], ["Si", 0.1667, 0.6667, 0.1681], ["Si", 0.3333, 0.0, 0.1681], ["Si", 0.1667, 0.1667, 0.1681], ["Si", 0.3333, 0.5, 0.1681], ["Si", 0.5, 0.8333, 0.1681], ["Si", 0.5, 0.3333, 0.1681], ["Si", 0.6667, 0.6667, 0.1681], ["Si", 0.8333, 0.0, 0.1681], ["Si", 0.6667, 0.1667, 0.1681], ["Si", 0.8333, 0.5, 0.1681], ["Si", 0.0, 0.8333, 0.1681], ["Si", 0.0, 0.3333, 0.1681], ["C", 1.0, 0.5, 0.182], ["C", 0.1667, 0.8333, 0.182], ["C", 0.0, 0.0, 0.182], ["C", 0.1667, 0.3333, 0.182], ["C", 0.3333, 0.6667, 0.182], ["C", 0.3333, 0.1667, 0.182], ["C", 0.5, 0.5, 0.182], ["C", 0.6667, 0.8333, 0.182], ["C", 0.5, 1.0, 0.182], ["C", 0.6667, 0.3333, 0.182], ["C", 0.8333, 0.6667, 0.182], ["C", 0.8333, 0.1667, 0.182], ["Si", 1.0, 0.5, 0.2241], ["Si", 0.1667, 0.8333, 0.2241], ["Si", 0.0, 0.0, 0.2241], ["Si", 0.1667, 0.3333, 0.2241], ["Si", 0.3333, 0.6667, 0.2241], ["Si", 0.3333, 0.1667, 0.2241], ["Si", 0.5, 0.5, 0.2241], ["Si", 0.6667, 0.8333, 0.2241], ["Si", 0.5, 1.0, 0.2241], ["Si", 0.6667, 0.3333, 0.2241], ["Si", 0.8333, 0.6667, 0.2241], ["Si", 0.8333, 0.1667, 0.2241], ["C", 0.1667, 0.6667, 0.2382], ["C", 0.3333, 0.0, 0.2382], ["C", 0.1667, 0.1667, 0.2382], ["C", 0.3333, 0.5, 0.2382], ["C", 0.5, 0.8333, 0.2382], ["C", 0.5, 0.3333, 0.2382], ["C", 0.6667, 0.6667, 0.2382], ["C", 0.8333, 0.0, 0.2382], ["C", 0.6667, 0.1667, 0.2382], ["C", 0.8333, 0.5, 0.2382], ["C", 0.0, 0.8333, 0.2382], ["C", 0.0, 0.3333, 0.2382], ["H", 0.1667, 0.6667, 0.262], ["H", 0.3333, 0.0, 0.262], ["H", 0.1667, 0.1667, 0.262], ["H", 0.3333, 0.5, 0.262], ["H", 0.5, 0.8333, 0.262], ["H", 0.5, 0.3333, 0.262], ["H", 0.6667, 0.6667, 0.262], ["H", 0.8333, 0.0, 0.262], ["H", 0.6667, 0.1667, 0.262], ["H", 0.8333, 0.5, 0.262], ["H", 0.0, 0.8333, 0.262], ["H", 0.0, 0.3333, 0.262], ["O", 0.7056, 0.2337, 0.7126], ["Ho", 0.4862, 0.0456, 0.8017], ["Ho", 0.2345, 0.2456, 0.8152], ["O", 0.6664, 0.3384, 0.9618], ["O", 0.2872, 0.7858, 0.7909], ["O", 0.6546, 0.8263, 0.6459], ["Ho", 0.2079, 0.5983, 0.8657], ["O", 0.8871, 0.2974, 0.9033], ["O", 0.8339, 0.6676, 0.9637], ["Sn", 0.025, 0.3317, 0.9371], ["O", 0.4278, 0.9979, 0.8465], ["O", 0.8432, 0.6863, 0.6458], ["O", 0.5103, 0.5037, 0.6473], ["O", 0.8793, 0.4852, 0.7868], ["Ho", 0.6762, 0.1817, 0.9289], ["O", 0.1886, 0.3588, 0.9635], ["O", 0.7745, 0.5725, 0.8446], ["Sn", 0.123, 0.3259, 0.7416], ["Ho", 0.847, 0.4306, 0.7374], ["O", 0.4684, 0.0195, 0.7506], ["Ho", 0.4588, 0.7245, 0.6844], ["O", 0.4197, 0.703, 0.842], ["Ho", 0.4073, 0.1545, 0.8722], ["O", 0.0333, 0.1814, 0.704], ["O", 0.0638, 0.4622, 0.717], ["O", 0.9277, 0.8604, 0.9129], ["O", 0.7203, 0.8395, 0.8509], ["O", 0.6594, 0.3548, 0.8966], ["Ho", 0.0137, 0.9301, 0.7488], ["Sn", 0.3072, 0.8138, 0.7447], ["O", 0.1783, 0.4405, 0.9044], ["O", 0.7098, 0.997, 0.9072], ["O", 0.9929, 0.0063, 0.6454], ["O", 0.0981, 0.7277, 0.8508], ["O", 0.6252, 0.9481, 0.6965], ["O", 0.4637, 0.3576, 0.8422], ["O", 0.5557, 0.5823, 0.9027], ["O", 0.5054, 0.5043, 0.9629], ["O", 0.1648, 0.3189, 0.648], ["O", 0.4939, 0.0496, 0.9025], ["Ho", 0.8979, 0.2854, 0.8036], ["Ho", 0.4047, 0.2507, 0.7444], ["O", 0.3084, 0.1537, 0.9609], ["Ho", 0.0669, 0.7252, 0.6841], ["O", 0.1649, 0.4101, 0.7842], ["Ho", 0.3808, 0.5639, 0.9309], ["Ho", 0.1852, 0.1261, 0.6764], ["O", 0.2276, 0.4135, 0.8439], ["O", 0.9812, 0.994, 0.9669], ["O", 0.6287, 0.4431, 0.7522], ["O", 0.7836, 0.8785, 0.7511], ["Ho", 0.6949, 0.0435, 0.7423], ["O", 0.0321, 0.1411, 0.9184], ["Ho", 0.6799, 0.5216, 0.9332], ["Ho", 0.0449, 0.7036, 0.8019], ["O", 0.6709, 0.8329, 0.9627], ["Ho", 0.0302, 0.8741, 0.8678], ["O", 0.662, 0.3441, 0.6493], ["Ho", 0.3419, 0.8745, 0.9326], ["Ho", 0.6333, 0.4255, 0.8033], ["O", 0.6453, 0.6727, 0.6971], ["Ho", 0.9966, 0.3353, 0.6747], ["Sn", 0.6853, 0.5369, 0.6714], ["Ho", 0.5464, 0.9038, 0.8715], ["O", 0.5145, 0.014, 0.9633], ["O", 0.9773, 0.414, 0.8491], ["O", 0.1699, 0.8509, 0.6456], ["O", 0.3376, 0.6923, 0.9631], ["O", 0.3705, 0.7379, 0.9006], ["O", 0.2972, 0.7956, 0.7004], ["O", 0.9022, 0.2443, 0.7554], ["Ho", 0.5909, 0.632, 0.7461], ["O", 0.0088, 0.5181, 0.648], ["O", 0.8455, 0.164, 0.9623], ["Sn", 0.8269, 0.9561, 0.9337], ["O", 0.3478, 0.421, 0.732], ["O", 0.0188, 0.9054, 0.6993], ["O", 0.8208, 0.1579, 0.6482], ["O", 0.334, 0.6729, 0.6457], ["Sn", 0.1286, 0.0102, 0.9374], ["Ho", 0.0435, 0.2452, 0.8709], ["O", 0.97, 0.1436, 0.8246], ["O", 0.9757, 0.8618, 0.7993], ["O", 0.4248, 0.2127, 0.7919], ["O", 0.2173, 0.9691, 0.9029], ["O", 0.1626, 0.1597, 0.7604], ["O", 0.3545, 0.161, 0.6446], ["O", 0.8378, 0.5538, 0.699], ["O", 0.4373, 0.7202, 0.7481], ["O", 0.9993, 0.4803, 0.9613], ["Ho", 0.5409, 0.1217, 0.6813], ["O", 0.6896, 0.2688, 0.8282], ["Sn", 0.7959, 0.4091, 0.8624], ["Ho", 0.5633, 0.5947, 0.8547], ["Ho", 0.8043, 0.9215, 0.8083], ["O", 0.3727, 0.1454, 0.7024], ["O", 0.6902, 0.0429, 0.7937], ["O", 0.5623, 0.6055, 0.797], ["Ho", 0.8219, 0.9232, 0.6805], ["Ho", 0.3566, 0.6169, 0.7968], ["O", 0.1605, 0.8536, 0.9623], ["O", 0.0967, 0.7706, 0.7482], ["O", 0.1736, 0.1035, 0.8555]]}, "structure_after_r2scan": {"lattice_angstrom": [[9.228, 5.328, 0.0], [-9.228, 5.328, 0.0], [0.0, 0.0, 44.936]], "sites_fractional": [["Si", 0.0022, 0.5012, 0.6125], ["Si", 0.1657, 0.8347, 0.6115], ["Si", 0.9996, 0.0013, 0.6104], ["Si", 0.1691, 0.3321, 0.6114], ["Si", 0.3308, 0.6664, 0.6104], ["Si", 0.3356, 0.1695, 0.6095], ["Si", 0.5016, 0.5011, 0.6112], ["Si", 0.6671, 0.8317, 0.6108], ["Si", 0.4974, 0.998, 0.6014], ["Si", 0.6637, 0.3352, 0.612], ["Si", 0.8356, 0.6706, 0.6103], ["Si", 0.8304, 0.1639, 0.6124], ["C", 0.1652, 0.6677, 0.5967], ["C", 0.3314, 0.9991, 0.5954], ["C", 0.1669, 0.1664, 0.5959], ["C", 0.3343, 0.5006, 0.5969], ["C", 0.5005, 0.8322, 0.5957], ["C", 0.5017, 0.3358, 0.596], ["C", 0.6675, 0.667, 0.5961], ["C", 0.8317, 0.0004, 0.5968], ["C", 0.6658, 0.1683, 0.5974], ["C", 0.8334, 0.4999, 0.5979], ["C", 0.0008, 0.8352, 0.5962], ["C", 0.9986, 0.3321, 0.5979], ["Si", 0.1654, 0.6661, 0.5546], ["Si", 0.3319, 0.9992, 0.553], ["Si", 0.1665, 0.167, 0.5542], ["Si", 0.3332, 0.4995, 0.5546], ["Si", 0.5, 0.8323, 0.5531], ["Si", 0.5006, 0.3348, 0.5542], ["Si", 0.6671, 0.6667, 0.5542], ["Si", 0.8336, 0.0002, 0.5545], ["Si", 0.6673, 0.1679, 0.5535], ["Si", 0.8332, 0.5001, 0.5549], ["Si", 0.9999, 0.8332, 0.5543], ["Si", 0.0, 0.3329, 0.5551], ["C", 0.1667, 0.5, 0.5399], ["C", 0.3333, 0.8333, 0.5399], ["C", 0.1667, 1.0, 0.5399], ["C", 0.3333, 0.3333, 0.5399], ["C", 0.5, 0.6667, 0.5399], ["C", 0.5, 0.1667, 0.5399], ["C", 0.6667, 0.5, 0.5399], ["C", 0.8333, 0.8333, 0.5399], ["C", 0.6667, 1.0, 0.5399], ["C", 0.8333, 0.3333, 0.5399], ["C", 0.0, 0.6667, 0.5399], ["C", 0.0, 0.1667, 0.5399], ["Si", 0.1667, 0.5, 0.4978], ["Si", 0.3333, 0.8333, 0.4978], ["Si", 0.1667, 1.0, 0.4978], ["Si", 0.3333, 0.3333, 0.4978], ["Si", 0.5, 0.6667, 0.4978], ["Si", 0.5, 0.1667, 0.4978], ["Si", 0.6667, 0.5, 0.4978], ["Si", 0.8333, 0.8333, 0.4978], ["Si", 0.6667, 1.0, 0.4978], ["Si", 0.8333, 0.3333, 0.4978], ["Si", 0.0, 0.6667, 0.4978], ["Si", 0.0, 0.1667, 0.4978], ["C", 0.1667, 0.6667, 0.4837], ["C", 0.3333, 0.0, 0.4837], ["C", 0.1667, 0.1667, 0.4837], ["C", 0.3333, 0.5, 0.4837], ["C", 0.5, 0.8333, 0.4837], ["C", 0.5, 0.3333, 0.4837], ["C", 0.6667, 0.6667, 0.4837], ["C", 0.8333, 0.0, 0.4837], ["C", 0.6667, 0.1667, 0.4837], ["C", 0.8333, 0.5, 0.4837], ["C", 0.0, 0.8333, 0.4837], ["C", 0.0, 0.3333, 0.4837], ["Si", 0.1667, 0.6667, 0.4417], ["Si", 0.3333, 0.0, 0.4417], ["Si", 0.1667, 0.1667, 0.4417], ["Si", 0.3333, 0.5, 0.4417], ["Si", 0.5, 0.8333, 0.4417], ["Si", 0.5, 0.3333, 0.4417], ["Si", 0.6667, 0.6667, 0.4417], ["Si", 0.8333, 0.0, 0.4417], ["Si", 0.6667, 0.1667, 0.4417], ["Si", 0.8333, 0.5, 0.4417], ["Si", 0.0, 0.8333, 0.4417], ["Si", 0.0, 0.3333, 0.4417], ["C", 1.0, 0.5, 0.4279], ["C", 0.1667, 0.8333, 0.4279], ["C", 0.0, 0.0, 0.4279], ["C", 0.1667, 0.3333, 0.4279], ["C", 0.3333, 0.6667, 0.4279], ["C", 0.3333, 0.1667, 0.4279], ["C", 0.5, 0.5, 0.4279], ["C", 0.6667, 0.8333, 0.4279], ["C", 0.5, 1.0, 0.4279], ["C", 0.6667, 0.3333, 0.4279], ["C", 0.8333, 0.6667, 0.4279], ["C", 0.8333, 0.1667, 0.4279], ["Si", 1.0, 0.5, 0.3857], ["Si", 0.1667, 0.8333, 0.3857], ["Si", 0.0, 0.0, 0.3857], ["Si", 0.1667, 0.3333, 0.3857], ["Si", 0.3333, 0.6667, 0.3857], ["Si", 0.3333, 0.1667, 0.3857], ["Si", 0.5, 0.5, 0.3857], ["Si", 0.6667, 0.8333, 0.3857], ["Si", 0.5, 1.0, 0.3857], ["Si", 0.6667, 0.3333, 0.3857], ["Si", 0.8333, 0.6667, 0.3857], ["Si", 0.8333, 0.1667, 0.3857], ["C", 0.1667, 0.6667, 0.3717], ["C", 0.3333, 0.0, 0.3717], ["C", 0.1667, 0.1667, 0.3717], ["C", 0.3333, 0.5, 0.3717], ["C", 0.5, 0.8333, 0.3717], ["C", 0.5, 0.3333, 0.3717], ["C", 0.6667, 0.6667, 0.3717], ["C", 0.8333, 0.0, 0.3717], ["C", 0.6667, 0.1667, 0.3717], ["C", 0.8333, 0.5, 0.3717], ["C", 0.0, 0.8333, 0.3717], ["C", 0.0, 0.3333, 0.3717], ["H", 0.1667, 0.6667, 0.3479], ["H", 0.3333, 0.0, 0.3479], ["H", 0.1667, 0.1667, 0.3479], ["H", 0.3333, 0.5, 0.3479], ["H", 0.5, 0.8333, 0.3479], ["H", 0.5, 0.3333, 0.3479], ["H", 0.6667, 0.6667, 0.3479], ["H", 0.8333, 0.0, 0.3479], ["H", 0.6667, 0.1667, 0.3479], ["H", 0.8333, 0.5, 0.3479], ["H", 0.0, 0.8333, 0.3479], ["H", 0.0, 0.3333, 0.3479], ["Si", 0.998, 0.4959, 0.9974], ["Si", 0.1626, 0.8345, 0.9996], ["Si", 0.9958, 0.999, 0.0033], ["Si", 0.1703, 0.3378, 0.9998], ["Si", 0.3333, 0.6712, 0.9992], ["Si", 0.3276, 0.1632, 0.9978], ["Si", 0.5, 0.5001, 0.9996], ["Si", 0.666, 0.8315, 0.9992], ["Si", 0.501, 0.0011, 0.9997], ["Si", 0.6651, 0.3331, 0.9988], ["Si", 0.8318, 0.6652, 0.999], ["Si", 0.8344, 0.166, 0.9998], ["C", 0.1632, 0.6662, 0.0123], ["C", 0.3323, 0.9998, 0.0132], ["C", 0.1658, 0.168, 0.0136], ["C", 0.3348, 0.5036, 0.0135], ["C", 0.5007, 0.8345, 0.0135], ["C", 0.4964, 0.3304, 0.0126], ["C", 0.666, 0.666, 0.0138], ["C", 0.8295, 0.9992, 0.0144], ["C", 0.6682, 0.1679, 0.0131], ["C", 0.8334, 0.4985, 0.0128], ["C", 0.9978, 0.8325, 0.0144], ["C", 0.0006, 0.3326, 0.0132], ["Si", 0.1656, 0.6664, 0.0552], ["Si", 0.3332, 0.0001, 0.0555], ["Si", 0.1673, 0.1675, 0.0559], ["Si", 0.3339, 0.501, 0.0557], ["Si", 0.5002, 0.8332, 0.0556], ["Si", 0.4991, 0.3323, 0.0553], ["Si", 0.6663, 0.6665, 0.0557], ["Si", 0.8319, 0.9997, 0.0563], ["Si", 0.6672, 0.1671, 0.0556], ["Si", 0.8335, 0.4996, 0.0552], ["Si", 0.9995, 0.8324, 0.0562], ["Si", 0.9999, 0.3332, 0.0556], ["C", 0.1667, 0.5, 0.0699], ["C", 0.3333, 0.8333, 0.0699], ["C", 0.1667, 1.0, 0.0699], ["C", 0.3333, 0.3333, 0.0699], ["C", 0.5, 0.6667, 0.0699], ["C", 0.5, 0.1667, 0.0699], ["C", 0.6667, 0.5, 0.0699], ["C", 0.8333, 0.8333, 0.0699], ["C", 0.6667, 1.0, 0.0699], ["C", 0.8333, 0.3333, 0.0699], ["C", 0.0, 0.6667, 0.0699], ["C", 0.0, 0.1667, 0.0699], ["Si", 0.1667, 0.5, 0.1121], ["Si", 0.3333, 0.8333, 0.1121], ["Si", 0.1667, 1.0, 0.1121], ["Si", 0.3333, 0.3333, 0.1121], ["Si", 0.5, 0.6667, 0.1121], ["Si", 0.5, 0.1667, 0.1121], ["Si", 0.6667, 0.5, 0.1121], ["Si", 0.8333, 0.8333, 0.1121], ["Si", 0.6667, 1.0, 0.1121], ["Si", 0.8333, 0.3333, 0.1121], ["Si", 0.0, 0.6667, 0.1121], ["Si", 0.0, 0.1667, 0.1121], ["C", 0.1667, 0.6667, 0.1261], ["C", 0.3333, 0.0, 0.1261], ["C", 0.1667, 0.1667, 0.1261], ["C", 0.3333, 0.5, 0.1261], ["C", 0.5, 0.8333, 0.1261], ["C", 0.5, 0.3333, 0.1261], ["C", 0.6667, 0.6667, 0.1261], ["C", 0.8333, 0.0, 0.1261], ["C", 0.6667, 0.1667, 0.1261], ["C", 0.8333, 0.5, 0.1261], ["C", 0.0, 0.8333, 0.1261], ["C", 0.0, 0.3333, 0.1261], ["Si", 0.1667, 0.6667, 0.1681], ["Si", 0.3333, 0.0, 0.1681], ["Si", 0.1667, 0.1667, 0.1681], ["Si", 0.3333, 0.5, 0.1681], ["Si", 0.5, 0.8333, 0.1681], ["Si", 0.5, 0.3333, 0.1681], ["Si", 0.6667, 0.6667, 0.1681], ["Si", 0.8333, 0.0, 0.1681], ["Si", 0.6667, 0.1667, 0.1681], ["Si", 0.8333, 0.5, 0.1681], ["Si", 0.0, 0.8333, 0.1681], ["Si", 0.0, 0.3333, 0.1681], ["C", 1.0, 0.5, 0.182], ["C", 0.1667, 0.8333, 0.182], ["C", 0.0, 0.0, 0.182], ["C", 0.1667, 0.3333, 0.182], ["C", 0.3333, 0.6667, 0.182], ["C", 0.3333, 0.1667, 0.182], ["C", 0.5, 0.5, 0.182], ["C", 0.6667, 0.8333, 0.182], ["C", 0.5, 1.0, 0.182], ["C", 0.6667, 0.3333, 0.182], ["C", 0.8333, 0.6667, 0.182], ["C", 0.8333, 0.1667, 0.182], ["Si", 1.0, 0.5, 0.2241], ["Si", 0.1667, 0.8333, 0.2241], ["Si", 0.0, 0.0, 0.2241], ["Si", 0.1667, 0.3333, 0.2241], ["Si", 0.3333, 0.6667, 0.2241], ["Si", 0.3333, 0.1667, 0.2241], ["Si", 0.5, 0.5, 0.2241], ["Si", 0.6667, 0.8333, 0.2241], ["Si", 0.5, 1.0, 0.2241], ["Si", 0.6667, 0.3333, 0.2241], ["Si", 0.8333, 0.6667, 0.2241], ["Si", 0.8333, 0.1667, 0.2241], ["C", 0.1667, 0.6667, 0.2382], ["C", 0.3333, 0.0, 0.2382], ["C", 0.1667, 0.1667, 0.2382], ["C", 0.3333, 0.5, 0.2382], ["C", 0.5, 0.8333, 0.2382], ["C", 0.5, 0.3333, 0.2382], ["C", 0.6667, 0.6667, 0.2382], ["C", 0.8333, 0.0, 0.2382], ["C", 0.6667, 0.1667, 0.2382], ["C", 0.8333, 0.5, 0.2382], ["C", 0.0, 0.8333, 0.2382], ["C", 0.0, 0.3333, 0.2382], ["H", 0.1667, 0.6667, 0.262], ["H", 0.3333, 0.0, 0.262], ["H", 0.1667, 0.1667, 0.262], ["H", 0.3333, 0.5, 0.262], ["H", 0.5, 0.8333, 0.262], ["H", 0.5, 0.3333, 0.262], ["H", 0.6667, 0.6667, 0.262], ["H", 0.8333, 0.0, 0.262], ["H", 0.6667, 0.1667, 0.262], ["H", 0.8333, 0.5, 0.262], ["H", 0.0, 0.8333, 0.262], ["H", 0.0, 0.3333, 0.262], ["O", 0.7005, 0.1985, 0.7199], ["Ho", 0.4593, 0.9842, 0.8029], ["Ho", 0.243, 0.2203, 0.8153], ["O", 0.6606, 0.3308, 0.9622], ["O", 0.2618, 0.7258, 0.7951], ["O", 0.6591, 0.8241, 0.6469], ["Ho", 0.2136, 0.589, 0.8651], ["O", 0.8753, 0.2971, 0.9025], ["O", 0.827, 0.6603, 0.9632], ["Sn", 0.0196, 0.3284, 0.9362], ["O", 0.4084, 0.961, 0.8484], ["O", 0.8401, 0.6779, 0.6473], ["O", 0.5152, 0.5066, 0.6479], ["O", 0.8641, 0.4358, 0.788], ["Ho", 0.6661, 0.1716, 0.9299], ["O", 0.1842, 0.3571, 0.963], ["O", 0.7743, 0.5281, 0.8435], ["Sn", 0.1184, 0.2713, 0.7422], ["Ho", 0.8531, 0.4057, 0.7389], ["O", 0.4447, 0.9572, 0.7532], ["Ho", 0.4683, 0.7047, 0.6824], ["O", 0.4408, 0.6877, 0.8441], ["Ho", 0.4013, 0.1299, 0.8723], ["O", 0.0302, 0.1414, 0.7022], ["O", 0.0566, 0.4112, 0.7199], ["O", 0.9317, 0.8623, 0.9134], ["O", 0.7666, 0.8008, 0.8516], ["O", 0.6462, 0.3368, 0.8977], ["Ho", 0.0019, 0.8751, 0.7504], ["Sn", 0.2863, 0.7494, 0.7473], ["O", 0.1723, 0.4344, 0.9033], ["O", 0.7098, 0.9918, 0.9065], ["O", 0.994, 0.0005, 0.6467], ["O", 0.0874, 0.7059, 0.8544], ["O", 0.6271, 0.925, 0.6983], ["O", 0.4588, 0.3269, 0.8422], ["O", 0.5472, 0.5662, 0.9026], ["O", 0.501, 0.4995, 0.963], ["O", 0.171, 0.3258, 0.6474], ["O", 0.4893, 0.0319, 0.9031], ["Ho", 0.876, 0.2398, 0.8057], ["Ho", 0.4071, 0.1976, 0.7445], ["O", 0.3047, 0.1495, 0.961], ["Ho", 0.0678, 0.691, 0.6831], ["O", 0.1806, 0.3578, 0.784], ["Ho", 0.3745, 0.5533, 0.9308], ["Ho", 0.188, 0.0724, 0.6784], ["O", 0.2365, 0.4015, 0.842], ["O", 0.9827, 0.9953, 0.9666], ["O", 0.621, 0.3983, 0.7539], ["O", 0.7795, 0.843, 0.7544], ["Ho", 0.688, 0.0009, 0.7457], ["O", 0.0257, 0.1437, 0.918], ["Ho", 0.6703, 0.5084, 0.9341], ["Ho", 0.0201, 0.6523, 0.8071], ["O", 0.6718, 0.8343, 0.9625], ["Ho", 0.0145, 0.8583, 0.8674], ["O", 0.6588, 0.3319, 0.6495], ["Ho", 0.3354, 0.8626, 0.9331], ["Ho", 0.6246, 0.3779, 0.8052], ["O", 0.644, 0.6478, 0.6991], ["Ho", 0.0068, 0.3126, 0.6752], ["Sn", 0.6851, 0.5177, 0.6719], ["Ho", 0.5379, 0.8888, 0.8735], ["O", 0.5062, 0.0069, 0.9633], ["O", 0.9828, 0.3953, 0.8475], ["O", 0.1684, 0.8494, 0.6476], ["O", 0.3368, 0.6855, 0.9628], ["O", 0.3644, 0.7258, 0.9011], ["O", 0.2792, 0.7287, 0.7031], ["O", 0.9015, 0.1905, 0.759], ["Ho", 0.5654, 0.5721, 0.7472], ["O", 0.0108, 0.5048, 0.6491], ["O", 0.8417, 0.1622, 0.9617], ["Sn", 0.8288, 0.9569, 0.9337], ["O", 0.3479, 0.3666, 0.7323], ["O", 0.0136, 0.8618, 0.7004], ["O", 0.8119, 0.1606, 0.649], ["O", 0.341, 0.6819, 0.6457], ["Sn", 0.1279, 0.0006, 0.9379], ["Ho", 0.0563, 0.2357, 0.8693], ["O", 0.962, 0.1129, 0.8265], ["O", 0.9746, 0.8255, 0.8007], ["O", 0.4186, 0.165, 0.7934], ["O", 0.2161, 0.9594, 0.9036], ["O", 0.1597, 0.1021, 0.7576], ["O", 0.3443, 0.1632, 0.6446], ["O", 0.8363, 0.5207, 0.6991], ["O", 0.4234, 0.6679, 0.7531], ["O", 0.9963, 0.4765, 0.9608], ["Ho", 0.5794, 0.1085, 0.6827], ["O", 0.684, 0.2261, 0.8335], ["Sn", 0.7975, 0.3745, 0.866], ["Ho", 0.5777, 0.5721, 0.8549], ["Ho", 0.8094, 0.893, 0.8087], ["O", 0.3881, 0.1018, 0.7012], ["O", 0.6742, 0.003, 0.7966], ["O", 0.5526, 0.5562, 0.7983], ["Ho", 0.8302, 0.8961, 0.6818], ["Ho", 0.3505, 0.5701, 0.8008], ["O", 0.1576, 0.8471, 0.9625], ["O", 0.0757, 0.7087, 0.7505], ["O", 0.1707, 0.0908, 0.8567]]}, "definitions": "The barrier for holes is the channel's valence edge less the insulator's, and that for electrons is the insulator's conduction edge less the channel's. By our own rule, the glass's valence edge passes over one filled level for every 20 anions, which in oxides usually puts it 0.2 to 0.7 eV under the highest, and with nitrogen can put it further. Its conduction edge passes over up to as many empty levels that are spread over fewer than ten atoms.", "run_times": ["r²SCAN and HSE06 on the channel's crystal in our DFT code (8 atoms): 8 s on 16 vCPUs (Intel Xeon).", "melt, quench and vibrations of the glass with PET-MAD, 6 runs (104 atoms): 1,401 to 1,928 s each on 4 vCPUs (AMD EPYC).", "r²SCAN relaxation of the glass in our DFT code, 6 runs (104 atoms): 164 to 677 s each on 16 vCPUs (AMD EPYC, Intel Xeon).", "levels of the glass in our DFT code, once with HSE06 and twice with dielectric-dependent PBE0, 6 runs (104 atoms): 376 to 603 s each on 16 vCPUs (Intel Xeon).", "melt and quench of the insulator on the channel with PET-MAD, 10 runs (271 atoms): 917 to 2,056 s each on 16 vCPUs (AMD EPYC).", "r²SCAN relaxation of the stack in our DFT code, 10 runs (367 atoms): 261 to 709 s each on 16 vCPUs (AMD EPYC, Intel Xeon)."]}